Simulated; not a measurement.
{"molecule": "MoCl5(NiPr2)", "what": "How pentachloro(diisopropylamido)molybdenum ionises, takes up an electron and breaks into ions, in the gas", "formula": "C6H14Cl5MoN", "ligands": {"NiPr2": "diisopropylamido"}, "about": "Each species is calculated as one molecule in vacuum, in its lowest form found. Molecules are chosen to fill series, and some have never been made.", "series": ["The ions of MoCl5X, in the gas", "Ions by the loss of Cl from MoCl5X, in the gas", "Ions by the loss of X from MoCl5X, in the gas"], "method": {"program": "PySCF 2.15.1, with density fitting. Our own code converges most of its orbitals, by direct minimisation, moves the atoms, and does some of its sums in a faster order.", "structures": "Relaxed in ωB97X-D3(BJ) and def2-TZVP (def2-SVP on C and H past 12 atoms), with core potentials beyond Kr, and with diffuse s and p functions for an anion. Differences of its forces gave the harmonic vibrations. Hirshfeld's charges and spins rest on spherical, spin-restricted Hartree–Fock atoms in their ground configurations, with fractional fillings.", "search": "A neutral's shapes, conformers and spins were searched with the learned potential OrbMol-v2, and then with DFT. Each ion was relaxed in its likely spins, first in def2-SVP, from the neutral's structure, from forms that the potential proposed and, with up to 8 atoms, from stretched and bent ones. NiPr2⁺ also started with a hydrogen moved on to the radical's N, O or S. An ion is given in the lowest form that any start reached, even if its bonds changed. Other isomers weren't searched for, and may lie lower.", "energies": "Differences of single points on those structures, with all electrons and scalar relativity (X2C), in x2c-TZVPPall with diffuse s, p and d functions (on H, x2c-TZVPall with a diffuse s). Each electronic state is the lowest found in ωB97X-D3(BJ), and the other methods start from it. Open shells are unrestricted, and so is a singlet where that was found to lower it. The main method is ωB97M-V, whose VV10 term is added after convergence, and B2GP-PLYP is a double hybrid. Each species has the spin that is lowest in ωB97M-V, unless all three other functionals put another lower. PBE0, and r²SCAN more so, tend to spread a hole or an extra electron too widely, which makes such ions too stable. An anion counts only if it holds its electron, in ωB97M-V and at its own structure, since the energy of one that doesn't depends on the basis.", "shared_terms": "Every method's value includes the same spin–orbit shift, from two-component X2C with Boettger's screening, in a split-valence basis, with 30% exact and 70% non-collinear Slater exchange, whose spin part is scaled where a transition metal's spin would otherwise change. In tests that scaling itself lowered a state by up to 0.14 eV (2% of an ionisation energy), and which states had it isn't recorded. The shift can also miss much of a degenerate level's lowering, which matters most in small radicals of heavy metals. Adiabatic values and thresholds are for 0 K, with the same unscaled zero-point energies. Vertical ones have none. An affinity is positive where the anion lies below the neutral.", "neutrals_whose_search_was_refined_in_PBE0-D3(BJ)_in_dft": ["MoCl5(NiPr2)", "MoCl5", "NiPr2"]}, "checks_against_measurements": ["On 24 measured vertical ionisation energies of transition metals' compounds (d⁰ and d¹⁰ halides and oxides, metallocenes and two carbonyls), ωB97M-V is off by a mean of 0.22 eV (2.3%), which passes the limit of 5% that was set beforehand, as do its trends. It had no case like this one, so this counts as unchecked.", "On 23 measured adiabatic ionisation energies of transition metals' compounds (small oxides, carbonyls, Cp compounds and three monofluorides), ωB97M-V is off by a mean of 0.22 eV (2.9%), which passes the limit of 5% that was set beforehand, as do its trends. It had no case like this one, so this counts as unchecked.", "On 36 measured adiabatic electron affinities of transition metals' compounds (mostly oxides and carbonyls, with only two halides), ωB97M-V is off by a mean of 0.20 eV (9.8%), which passes the limit of 12% that was set beforehand, as do its trends. It had no case like this one, so this counts as unchecked.", "On 14 measured vertical detachment energies (two thirds of them of metal halides' closed-shell anions), ωB97M-V is off by a mean of 0.13 eV (2.7%), but that is too few to judge. It gave no value for 1 more. Its mean signed error is -2.0%, and its largest is 0.22 eV. Its differences between related molecules are 17% off, and 5 of the 5 that are clearly not zero have the right sign. The other methods' mean errors are PBE0-D3(BJ) 11.1% on 14, r²SCAN-D4 15.0% on 14, B2GP-PLYP-D3(BJ) 5.4% on 14, CCSD(T) 1.2% on 14.", "On 16 measured thresholds of dissociative ionisation (of halomethanes, three hydrides and three carbonyls), ωB97M-V is off by a mean of 0.25 eV (2.1%), which passes the limit of 3% that was set beforehand, as do its trends. It had no case like this one, so this counts as unchecked.", "Vertical affinities and the other thresholds have no check of their own."], "check_of_the_search": "120 of these molecules, of up to 25 atoms, were drawn at random and calculated again from other starts, with twice the search. Of 63 main-group ones, 59 kept their ionisation energies and adiabatic affinity within 0.05 eV (about 0.5% of an ionisation energy), and in 1 a value changed by over 0.2 eV or only one search found the ion. Of 57 with a transition metal, 54 kept their ionisation energies and adiabatic affinity within 0.05 eV (about 0.5% of an ionisation energy), and in none a value changed by over 0.2 eV or only one search found the ion.", "check_in_a_second_code": "Psi4 1.11 repeated ωB97M-V's single points for 56 small molecules drawn at random, from its own first guess and with no search for the electronic state. Of 99 adiabatic ionisation energies and affinities, 88 agree within 0.02 eV (about 0.2% of an ionisation energy, or 1% of an affinity), and 9 differ by over 0.1 eV. In 8 of those Psi4's total energies are the higher, as they would be if it stopped in a higher state. The median difference is 0.3 meV. ", "doubts": ["Some of these results are doubtful; see the notes after them."], "ionisation": {"vertical_ionisation_energy": {"eV": {"ωB97M-V": 8.91, "PBE0-D3(BJ)": 8.51, "r²SCAN-D4": 8.12, "B2GP-PLYP-D3(BJ)": 8.09}, "agreement": "They agree on its sign, and span 0.82 eV (9% of ωB97M-V's).", "of_which_eV": {"spin–orbit": 0.01}}, "adiabatic_ionisation_energy": {"the_ion_is": "rearranged", "eV": {"ωB97M-V": 8.3, "PBE0-D3(BJ)": 8.32, "r²SCAN-D4": 8.46, "B2GP-PLYP-D3(BJ)": 8.23}, "agreement": "They agree on its sign, and span 0.23 eV (3% of ωB97M-V's).", "of_which_eV": {"zero-point": 0.06, "spin–orbit": 0.01}}, "the_ion's_relaxation_from_the_neutral's_structure_in_ωB97M-V_eV": -0.66, "the_orbital_that_is_emptied_in_ωB97M-V": {"percent_on": {"Mo 4d": 61, "Cl 3p": 36}, "rms_radius_Å": 1.8, "note": "One of the two states is a broken-symmetry singlet, which can make this orbital too local.", "without_that_electron_it_is_a": "doublet"}, "notes": ["MoCl5(NiPr2)⁺ has 1 new Cl–N contact at a bonding distance (1.75 Å).", "A spectrum is unlikely to show the adiabatic value, since that form is so unlike the neutral, and a barrier may lie between them.", "In the search's def2-SVP, the lowest form with the neutral's bonds is a doublet 0.5 eV higher, which may not be a minimum."]}, "attachment": {"vertical_electron_affinity": {"eV": {"ωB97M-V": 3.79, "PBE0-D3(BJ)": 3.51, "r²SCAN-D4": 3.31, "B2GP-PLYP-D3(BJ)": 3.35}, "agreement": "They agree on its sign, and span 0.48 eV (13% of ωB97M-V's).", "of_which_eV": {"spin–orbit": 0.0}}, "adiabatic_electron_affinity": {"eV": {"ωB97M-V": 4.34, "PBE0-D3(BJ)": 4.13, "r²SCAN-D4": 4.06, "B2GP-PLYP-D3(BJ)": 4.32}, "agreement": "They agree on its sign, and span 0.28 eV (6% of ωB97M-V's).", "of_which_eV": {"zero-point": 0.0, "spin–orbit": 0.01}}, "anion's_vertical_detachment_energy": {"eV": {"ωB97M-V": 4.65, "PBE0-D3(BJ)": 4.26, "r²SCAN-D4": 3.88, "B2GP-PLYP-D3(BJ)": 4.63}, "agreement": "They agree on its sign, and span 0.77 eV (17% of ωB97M-V's).", "of_which_eV": {"spin–orbit": 0.02}}, "the_ion's_relaxation_from_the_neutral's_structure_in_ωB97M-V_eV": -0.53, "the_extra_electron's_orbital_in_the_relaxed_anion_in_ωB97M-V": {"percent_on": {"Mo 4d": 65, "Cl 3p": 29}, "rms_radius_Å": 1.7, "note": "One of the two states is a broken-symmetry singlet, which can make this orbital too local.", "without_that_electron_it_is_a": "singlet"}}, "breaking": {"a_threshold_is": "The least energy that an electron has to bring, for two parts at rest in their lowest forms. An ion can appear later than that, since no barrier or rate of breaking is calculated, and attachment happens only at the molecule's resonances, which aren't calculated either. A negative threshold means that the step gives out energy. To break a bond into neutrals or an ion pair, an electron usually has to excite the molecule first, which can take several eV more than the energy given. Only the breaks that are listed were calculated, and another, such as one within a ligand or the loss of H2 or HX, may need less.", "breaks": [{"parts": [{"species": "MoCl4(NiPr2)", "name": "tetrachloro(diisopropylamido)molybdenum", "spins": {"MoCl4(NiPr2)": "doublet", "MoCl4(NiPr2)⁺": "singlet", "MoCl4(NiPr2)⁻": "triplet"}, "in_ωB97M-V_eV": {"adiabatic ionisation energy": 8.32, "adiabatic electron affinity": 3.49}}, {"species": "Cl", "name": "chlorine atom", "spins": {"Cl": "doublet", "Cl⁺": "triplet", "Cl⁻": "singlet"}, "in_ωB97M-V_eV": {"adiabatic ionisation energy": 12.99, "adiabatic electron affinity": 3.59}}], "thresholds": [{"bond dissociation energy at 0 K": "MoCl5(NiPr2) → MoCl4(NiPr2) + Cl", "eV": {"ωB97M-V": 0.89, "PBE0-D3(BJ)": 1.03, "r²SCAN-D4": 1.26, "B2GP-PLYP-D3(BJ)": 0.95}, "agreement": "They agree on its sign, and span 0.37 eV (42% of ωB97M-V's).", "of_which_eV": {"zero-point": -0.05, "spin–orbit": -0.03}}, {"dissociative ionisation": "e⁻ + MoCl5(NiPr2) → MoCl4(NiPr2)⁺ + Cl + 2 e⁻", "eV": {"ωB97M-V": 9.22, "PBE0-D3(BJ)": 9.06, "r²SCAN-D4": 9.02, "B2GP-PLYP-D3(BJ)": 8.55}, "agreement": "They agree on its sign, and span 0.67 eV (7% of ωB97M-V's).", "of_which_eV": {"zero-point": -0.04, "spin–orbit": -0.03}, "dissociation_energy_of_MoCl5(NiPr2)⁺_into_these_in_ωB97M-V_eV": 0.92}, {"dissociative ionisation": "e⁻ + MoCl5(NiPr2) → MoCl4(NiPr2) + Cl⁺ + 2 e⁻", "eV": {"ωB97M-V": 13.88, "PBE0-D3(BJ)": 14.01, "r²SCAN-D4": 14.29, "B2GP-PLYP-D3(BJ)": 13.83}, "agreement": "They agree on its sign, and span 0.46 eV (3% of ωB97M-V's).", "of_which_eV": {"zero-point": -0.05, "spin–orbit": 0.0}, "dissociation_energy_of_MoCl5(NiPr2)⁺_into_these_in_ωB97M-V_eV": 5.58}, {"dissociative attachment": "e⁻ + MoCl5(NiPr2) → MoCl4(NiPr2)⁻ + Cl", "eV": {"ωB97M-V": -2.59, "PBE0-D3(BJ)": -2.2, "r²SCAN-D4": -1.82, "B2GP-PLYP-D3(BJ)": -2.26}, "agreement": "They agree on its sign, and span 0.77 eV (30% of ωB97M-V's).", "of_which_eV": {"zero-point": -0.06, "spin–orbit": -0.02}, "dissociation_energy_of_MoCl5(NiPr2)⁻_into_these_in_ωB97M-V_eV": 1.74}, {"dissociative attachment": "e⁻ + MoCl5(NiPr2) → MoCl4(NiPr2) + Cl⁻", "eV": {"ωB97M-V": -2.69, "PBE0-D3(BJ)": -2.49, "r²SCAN-D4": -2.31, "B2GP-PLYP-D3(BJ)": -2.56}, "agreement": "They agree on its sign, and span 0.38 eV (14% of ωB97M-V's).", "of_which_eV": {"zero-point": -0.05, "spin–orbit": 0.01}, "dissociation_energy_of_MoCl5(NiPr2)⁻_into_these_in_ωB97M-V_eV": 1.65}, {"ion pair": "e⁻ + MoCl5(NiPr2) → MoCl4(NiPr2)⁺ + Cl⁻ + e⁻", "eV": {"ωB97M-V": 5.63, "PBE0-D3(BJ)": 5.54, "r²SCAN-D4": 5.45, "B2GP-PLYP-D3(BJ)": 5.04}, "agreement": "They agree on its sign, and span 0.59 eV (10% of ωB97M-V's).", "of_which_eV": {"zero-point": -0.04, "spin–orbit": 0.01}}]}, {"parts": [{"species": "MoCl5", "name": "molybdenum pentachloride", "spins": {"MoCl5": "doublet", "MoCl5⁺": "singlet", "MoCl5⁻": "triplet"}, "in_ωB97M-V_eV": {"adiabatic ionisation energy": 9.47, "adiabatic electron affinity": 4.39}}, {"species": "NiPr2", "name": "diisopropylaminyl radical", "spins": {"NiPr2": "doublet", "NiPr2⁺": "singlet", "NiPr2⁻": "singlet"}, "in_ωB97M-V_eV": {"adiabatic ionisation energy, to NiPr2⁺ (rearranged)": 4.59, "adiabatic electron affinity": 0.74}, "notes": ["NiPr2⁺ has 1 stretched or broken C–H bond (1.97 Å) and 1 new N–H contact at a bonding distance (1.02 Å).", "In the search's def2-SVP, the lowest form with the neutral's bonds is a triplet 3.8 eV higher, which may not be a minimum."]}], "thresholds": [{"bond dissociation energy at 0 K": "MoCl5(NiPr2) → MoCl5 + NiPr2", "eV": {"ωB97M-V": 1.08, "PBE0-D3(BJ)": 1.09, "r²SCAN-D4": 1.06, "B2GP-PLYP-D3(BJ)": 1.18}, "agreement": "They agree on its sign, and span 0.12 eV (11% of ωB97M-V's).", "of_which_eV": {"zero-point": -0.13, "spin–orbit": 0.0}}, {"dissociative ionisation": "e⁻ + MoCl5(NiPr2) → MoCl5⁺ + NiPr2 + 2 e⁻", "eV": {"ωB97M-V": 10.55, "PBE0-D3(BJ)": 10.26, "r²SCAN-D4": 9.94, "B2GP-PLYP-D3(BJ)": 10.06}, "agreement": "They agree on its sign, and span 0.61 eV (6% of ωB97M-V's).", "of_which_eV": {"zero-point": -0.12, "spin–orbit": 0.01}, "dissociation_energy_of_MoCl5(NiPr2)⁺_into_these_in_ωB97M-V_eV": 2.24}, {"dissociative ionisation": "e⁻ + MoCl5(NiPr2) → MoCl5 + NiPr2⁺ (rearranged) + 2 e⁻", "eV": {"ωB97M-V": 5.67, "PBE0-D3(BJ)": 5.73, "r²SCAN-D4": 5.8, "B2GP-PLYP-D3(BJ)": 5.77}, "agreement": "They agree on its sign, and span 0.13 eV (2% of ωB97M-V's).", "of_which_eV": {"zero-point": -0.04, "spin–orbit": 0.0}, "dissociation_energy_of_MoCl5(NiPr2)⁺_into_these_in_ωB97M-V_eV": -2.63}, {"dissociative attachment": "e⁻ + MoCl5(NiPr2) → MoCl5⁻ + NiPr2", "eV": {"ωB97M-V": -3.31, "PBE0-D3(BJ)": -3.01, "r²SCAN-D4": -2.83, "B2GP-PLYP-D3(BJ)": -2.8}, "agreement": "They agree on its sign, and span 0.51 eV (15% of ωB97M-V's).", "of_which_eV": {"zero-point": -0.15, "spin–orbit": 0.01}, "dissociation_energy_of_MoCl5(NiPr2)⁻_into_these_in_ωB97M-V_eV": 1.02}, {"dissociative attachment": "e⁻ + MoCl5(NiPr2) → MoCl5 + NiPr2⁻", "eV": {"ωB97M-V": 0.34, "PBE0-D3(BJ)": 0.45, "r²SCAN-D4": 0.41, "B2GP-PLYP-D3(BJ)": 0.44}, "agreement": "They agree on its sign, and span 0.11 eV (32% of ωB97M-V's).", "of_which_eV": {"zero-point": -0.23, "spin–orbit": 0.0}, "dissociation_energy_of_MoCl5(NiPr2)⁻_into_these_in_ωB97M-V_eV": 4.68}, {"ion pair": "e⁻ + MoCl5(NiPr2) → MoCl5⁻ + NiPr2⁺ (rearranged) + e⁻", "eV": {"ωB97M-V": 1.28, "PBE0-D3(BJ)": 1.64, "r²SCAN-D4": 1.92, "B2GP-PLYP-D3(BJ)": 1.79}, "agreement": "They agree on its sign, and span 0.64 eV (50% of ωB97M-V's).", "of_which_eV": {"zero-point": -0.06, "spin–orbit": 0.01}}]}], "notes": ["In ωB97M-V the lowest dissociative ionisation here is e⁻ + MoCl5(NiPr2) → MoCl5 + NiPr2⁺ (rearranged) + 2 e⁻, at 5.67 eV. It's the lowest in the other methods too.", "Of the thresholds given, the lowest whose ion keeps its own bonds is e⁻ + MoCl5(NiPr2) → MoCl4(NiPr2)⁺ + Cl + 2 e⁻, at 9.22 eV.", "In ωB97M-V the form found of MoCl5(NiPr2)⁺ lies 2.63 eV above MoCl5 and NiPr2⁺ (rearranged), so it's at best metastable, and a loose complex of those would be lower.", "In ωB97M-V the lowest dissociative attachment here is e⁻ + MoCl5(NiPr2) → MoCl5⁻ + NiPr2, at -3.31 eV. It's the lowest in the other methods too."]}, "structures": [{"species": "MoCl5(NiPr2)", "spin": "singlet", "⟨S²⟩_in_ωB97M-V": 0.98, "in_ωB97X-D3(BJ)": {"parts": [{"part": "Mo", "count": 1, "Hirshfeld_charge_e": 0.65, "Hirshfeld_spin": 0.8}, {"part": "Cl", "count": 1, "distances_Å": {"Mo–Cl": 2.249}, "Hirshfeld_charge_e": -0.16, "Hirshfeld_spin": 0.07}, {"part": "Cl", "count": 2, "distances_Å": {"Mo–Cl": 2.309}, "Hirshfeld_charge_e": -0.2, "Hirshfeld_spin": 0.07}, {"part": "Cl", "count": 2, "distances_Å": {"Mo–Cl": 2.271}, "Hirshfeld_charge_e": -0.14, "Hirshfeld_spin": -0.04}, {"part": "NiPr2", "count": 1, "distances_Å": {"Mo–N": 2.219}, "Hirshfeld_charge_e": 0.19, "Hirshfeld_spin": -0.91}], "angles_degrees": {"Cl–Mo–Cl": [89, 90, 91, 100, 159, 177], "Cl–Mo–N": [80, 91, 180]}, "zero_point_energy_eV": 5.567, "atoms_Å": "Mo 0.000 0.000 0.000; Cl -2.066 0.278 -0.844; Cl -0.965 -0.664 1.990; Cl 0.378 2.072 0.851; Cl 0.377 -2.174 -0.540; Cl 0.862 0.677 -2.032; C 4.089 -1.677 0.328; C 3.152 -0.540 -0.083; C 3.904 0.768 -0.391; N 2.039 -0.275 0.832; C 2.229 -0.189 2.282; C 2.229 -1.601 2.897; C 3.417 0.655 2.744; H 4.684 -1.448 1.222; H 3.532 -2.609 0.494; H 4.791 -1.847 -0.503; H 2.673 -0.846 -1.020; H 4.608 1.042 0.406; H 4.475 0.623 -1.320; H 3.202 1.597 -0.554; H 1.324 0.306 2.650; H 2.007 -1.506 3.971; H 3.199 -2.104 2.790; H 1.446 -2.227 2.447; H 3.362 0.737 3.840; H 4.390 0.211 2.493; H 3.367 1.671 2.328"}}, {"species": "MoCl5(NiPr2)⁺", "spin": "doublet", "⟨S²⟩_in_ωB97M-V": 0.76, "starts_relaxed": {"by the learned potential": 28, "by DFT": 4}, "in_ωB97X-D3(BJ)": {"parts": [{"part": "Mo", "count": 1, "Hirshfeld_charge_e": 0.67, "Hirshfeld_spin": 0.76}, {"part": "Cl", "count": 2, "distances_Å": {"Mo–Cl": 2.193}, "Hirshfeld_charge_e": -0.02, "Hirshfeld_spin": -0.01}, {"part": "Cl", "count": 2, "distances_Å": {"Mo–Cl": 2.275}, "Hirshfeld_charge_e": -0.12, "Hirshfeld_spin": 0.1}, {"part": "Cl", "count": 1, "distances_Å": {"Mo–Cl": 2.551}, "Hirshfeld_charge_e": 0.21, "Hirshfeld_spin": 0.01}, {"part": "NiPr2", "count": 1, "distances_Å": {"Mo–N": 2.228}, "Hirshfeld_charge_e": 0.38, "Hirshfeld_spin": 0.01}], "angles_degrees": {"Cl–Mo–Cl": [89, 90, 91, 92, 116, 152, 179], "Cl–Mo–N": [42, 91, 110, 134]}, "zero_point_energy_eV": 5.626, "atoms_Å": "Mo 0.000 0.000 0.000; Cl -1.878 0.603 -0.959; Cl -1.014 0.115 2.033; Cl 0.755 2.425 0.232; Cl 0.285 -2.154 0.278; Cl 0.983 -0.156 -2.047; C 3.783 -0.226 0.131; C 3.047 1.093 -0.062; C 3.951 2.313 0.070; N 1.765 1.106 0.789; C 1.889 1.195 2.322; C 2.268 -0.160 2.909; C 2.766 2.326 2.842; H 4.377 -0.245 1.053; H 3.106 -1.092 0.115; H 4.479 -0.340 -0.713; H 2.645 1.111 -1.076; H 4.615 2.280 0.940; H 4.588 2.325 -0.828; H 3.392 3.259 0.074; H 0.863 1.417 2.621; H 2.001 -0.138 3.976; H 3.342 -0.366 2.842; H 1.713 -0.992 2.457; H 2.515 2.452 3.905; H 3.837 2.101 2.785; H 2.564 3.285 2.346"}}, {"species": "MoCl5(NiPr2)⁻", "spin": "doublet", "⟨S²⟩_in_ωB97M-V": 0.83, "starts_relaxed": {"by the learned potential": 28, "by DFT": 2}, "in_ωB97X-D3(BJ)": {"parts": [{"part": "Mo", "count": 1, "Hirshfeld_charge_e": 0.64, "Hirshfeld_spin": 1.01}, {"part": "Cl", "count": 1, "distances_Å": {"Mo–Cl": 2.404}, "Hirshfeld_charge_e": -0.39, "Hirshfeld_spin": 0.07}, {"part": "Cl", "count": 4, "distances_Å": {"Mo–Cl": 2.35}, "Hirshfeld_charge_e": -0.27, "Hirshfeld_spin": 0.03}, {"part": "NiPr2", "count": 1, "distances_Å": {"Mo–N": 1.934}, "Hirshfeld_charge_e": -0.19, "Hirshfeld_spin": -0.19}], "angles_degrees": {"Cl–Mo–Cl": [87, 89, 90, 91, 175, 178], "Cl–Mo–N": [91, 93, 180]}, "zero_point_energy_eV": 5.565, "atoms_Å": "Mo 0.000 0.000 0.000; Cl -2.221 0.286 -0.874; Cl -0.101 2.187 0.853; Cl 0.793 0.860 -2.033; Cl -0.998 -0.833 1.953; Cl 0.020 -2.174 -0.891; C 3.619 -1.942 0.366; C 2.866 -0.728 -0.178; C 3.821 0.383 -0.640; N 1.786 -0.234 0.703; C 2.066 0.080 2.120; C 2.173 -1.173 3.004; C 3.242 1.033 2.338; H 4.295 -1.686 1.196; H 2.919 -2.723 0.695; H 4.236 -2.359 -0.447; H 2.343 -1.073 -1.075; H 4.617 0.592 0.089; H 4.301 0.065 -1.580; H 3.266 1.307 -0.848; H 1.174 0.617 2.457; H 1.954 -0.889 4.046; H 3.175 -1.624 2.983; H 1.430 -1.923 2.702; H 3.225 1.368 3.388; H 4.216 0.554 2.159; H 3.152 1.922 1.697"}}], "notes_on_the_results": {"doubts": ["ωB97M-V lies 0.39 eV outside the other functionals' range for the vertical ionisation energy (and over 0.3 eV for 3 thresholds), so the main value is unsure. In smaller compounds of transition metals where it did so, CCSD(T) usually lay towards the others.", "In ωB97M-V, MoCl5(NiPr2) is a mixture of spins (⟨S²⟩ is 0.98, against 0.00 for a pure singlet), and no energy is corrected for that.", "In the reference determinant of B2GP-PLYP-D3(BJ), MoCl4(NiPr2) is a mixture of spins (⟨S²⟩ is 0.91, against 0.75 for a pure doublet), which makes B2GP-PLYP-D3(BJ) less sure.", "In ωB97M-V, MoCl5(NiPr2)⁻ at the neutral's structure is a mixture of spins (⟨S²⟩ is 1.70, against 0.75 for a pure doublet), and no energy is corrected for that.", "In ωB97M-V, MoCl5(NiPr2) at the anion's structure is a mixture of spins (⟨S²⟩ is 0.20, against 0.00 for a pure singlet), and no energy is corrected for that.", "In r²SCAN-D4 the adiabatic ionisation energy is above the vertical one, by up to 0.28 eV in electronic energy, which a method's own lowest structures and states couldn't give. These are single points on ωB97X-D3(BJ)'s, so at least one of the two values is poor there.", "In r²SCAN-D4 the adiabatic affinity is above the vertical detachment energy, by up to 0.19 eV in electronic energy, which a method's own lowest structures and states couldn't give. These are single points on ωB97X-D3(BJ)'s, so at least one of the two values is poor there."]}, "run_times": ["ωB97X-D3(BJ) relaxations of a neutral species, with its vibrations, and its single points in four functionals and with spin–orbit coupling, and its ions at that structure, its Hartree–Fock orbitals and its dipole in small fields, in PySCF, 2 runs (26 to 27 atoms): 4,429 to 11,290 s each on 16 vCPUs (AMD EPYC, Intel Xeon).", "search over the ions' shapes, conformers and spins, with the learned potential OrbMol-v2, 4 runs (6 to 27 atoms): 33 to 373 s each on 4 vCPUs (AMD EPYC, Intel Xeon).", "ωB97X-D3(BJ) relaxations of a cation, with its vibrations, and its single points in four functionals and with spin–orbit coupling, in PySCF, 2 runs (26 to 27 atoms): 4,487 to 6,877 s each on 16 vCPUs (AMD EPYC).", "ωB97X-D3(BJ) relaxations of an anion, with its vibrations, and its single points in four functionals and with spin–orbit coupling, in PySCF, 2 runs (26 to 27 atoms): 7,930 to 8,819 s each on 16 vCPUs (AMD EPYC).", "search over shapes, conformers and spins, with the learned potential OrbMol-v2 (26 atoms): 95 s on 4 vCPUs (AMD EPYC).", "ωB97X-D3(BJ) relaxations of a neutral species, with its vibrations, and its single points in four functionals and with spin–orbit coupling, and its ions at that structure, its Hartree–Fock orbitals and its dipole in small fields, in PySCF (1 atoms): 20 s on 4 vCPUs (AMD EPYC).", "ωB97X-D3(BJ) relaxations of a cation, with its vibrations, and its single points in four functionals and with spin–orbit coupling, in PySCF (1 atoms): 14 s on 4 vCPUs (AMD EPYC).", "ωB97X-D3(BJ) relaxations of an anion, with its vibrations, and its single points in four functionals and with spin–orbit coupling, in PySCF (1 atoms): 13 s on 4 vCPUs (AMD EPYC).", "ωB97X-D3(BJ) relaxations of a neutral species, with its vibrations, and its single points in four functionals and with spin–orbit coupling, and its ions at that structure, its Hartree–Fock orbitals and its dipole in small fields, in PySCF, 2 runs (6 to 21 atoms): 1,342 to 1,375 s each on 8 vCPUs (AMD EPYC, Intel Xeon).", "ωB97X-D3(BJ) relaxations of a cation, with its vibrations, and its single points in four functionals and with spin–orbit coupling, in PySCF, 2 runs (6 to 21 atoms): 975 to 2,160 s each on 8 vCPUs (AMD EPYC, Intel Xeon).", "ωB97X-D3(BJ) relaxations of an anion, with its vibrations, and its single points in four functionals and with spin–orbit coupling, in PySCF, 2 runs (6 to 21 atoms): 511 to 1,969 s each on 8 vCPUs (AMD EPYC).", "a repeat of two charges' ωB97M-V single points, for the orbital between them, in PySCF, 3 runs (27 atoms): 686 to 978 s each on 16 vCPUs (AMD EPYC)."]}